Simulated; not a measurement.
{"formula": "Ba2PdCuAl4", "space_group": "Amm2", "property": "Bader charges", "method": {"name": "r²SCAN, with Bader's analysis of the density", "program": "our DFT code", "known_error": "In our tests on over 100 crystals, our DFT code's and VASP's mean charges of an element differed by 0.01 e in the median, and by about 0.3 e at most, in perchlorates, where our DFT code's match a calculation with all the electrons."}, "notes": ["Sites are numbered by element in the order of the structure's list, and are given only where an element's atoms differ by 0.05 e or more.", "A Bader charge is not an oxidation state: in a salt it's usually smaller, and in an alloy it also counts how the atoms share the space.", "Our own script averages the atoms' charges, and gives any maximum of the density on a bond between two like atoms of a non-metal or metalloid to those atoms.", "Electrons between the atoms, as in an electride, count as an atom's unless the density has a maximum there."], "structure": {"cell": {"a": 7.378, "b": 4.243, "c": 12.381}, "sites": [["Ba", "2a", 0, 0, 0], ["Ba", "2b", 0.5, 0, 0.0776], ["Pd", "2a", 0, 0, 0.2671], ["Cu", "2b", 0.5, 0, 0.8073], ["Al", "4c", 0.1886, 0, 0.7304], ["Al", "4c", 0.3185, 0, 0.349]], "relaxed_in": "r²SCAN", "starting_structure": "a calculated one from the Open Quantum Materials Database"}, "values": {"mean_charges_e": {"Ba": 1.16, "Pd": -2.85, "Cu": -2.08, "Al": 0.65}, "charges_of_unlike_sites_e": {"Al1": 0.75, "Al2": 0.55}, "mean_basin_volumes_Å3": {"Ba": 29.4, "Pd": 33.2, "Cu": 26.4, "Al": 18.9}}, "ground_state": {"method": "r²SCAN", "program": "our DFT code", "energy_above_hull_meV_per_atom": 0, "magnetic_order": "none"}, "run_times": {"this_property": ["Our DFT code, r²SCAN single point with Bader charges (8 atoms, 480 k-points): 39 s on 4 vCPUs (AMD EPYC)."]}}